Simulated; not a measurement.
{"formula": "Y2Si", "space_group": "Cmcm", "property": "orbital make-up of the electronic states", "method": {"name": "r²SCAN, with Löwdin's projections of the states", "program": "our DFT code", "known_error": "In our tests on 61 crystals, our DFT code and VASP agreed within 0.05 eV on a centre and 1 point on a share nine times in ten, but another choice of orbitals often changes a share by 10 to 60% of itself, and typically moves a centre by 0.1 eV, or by 0.3 for an early metal's d and 0.7 for a metal's p."}, "notes": ["Our DFT code projects the states on free atoms' orbitals, made orthogonal by Löwdin's method, and our own script averages over energy, so counts and shares are approximate.", "A shell's centre is the mean energy of the middle 80% of its filled states, over all its element's atoms, and its marks are the means around their 10% and 90% points. Its count includes its share of the bonds, so a formally empty shell has one too.", "Energies are from the Fermi level, and states are counted down to −17 eV. A shell may have gaps between its marks, so its centre is a mean and needn't be a level. Weight in a distant band can pull a mark far out, and the centre too.", "Densities of states are of both spins, and are converged to about 5%, except beside narrow peaks and in dips. Those at the Fermi level are averaged over about 0.1 eV, so beside a steep edge they take in its tail.", "The rest of the states lies in shells that aren't named, such as most elements' outer s, or in no orbital, as between the atoms. Most metals' empty p shells aren't projected on, so their neighbours' counts and shares take in part of that weight.", "The d shell of Y is wide enough to take in part of the neighbours' states, so its weight in the filled states and at the Fermi level can be too high."], "structure": {"cell": {"a": 4.187, "b": 11.658, "c": 6.424}, "sites": [["Y", "4a", 0, 0, 0], ["Y", "4c", 0, 0.29, 0.25], ["Si", "4c", 0, 0.6151, 0.25]], "relaxed_in": "r²SCAN", "starting_structure": "a calculated one from the Alexandria database"}, "values": {"filled_shells": {"Y 4d": {"electrons_per_atom": 2.0, "centre_eV": -1.7, "lower_mark_eV": -5.3, "upper_mark_eV": -0.3}, "Si 3p": {"electrons_per_atom": 3.2, "centre_eV": -2.21, "lower_mark_eV": -3.5, "upper_mark_eV": -1.3}}, "states_at_the_fermi_level_per_eV_per_atom": 0.27, "mean_states_per_eV_per_atom_in_ranges_from_the_fermi_level": {"−1.5 to 0 eV": 0.59, "−0.3 to 0 eV": 0.46, "0 to 0.3 eV": 0.56, "0 to 1.5 eV": 0.91}, "shares_at_the_fermi_level_percent": {"Y 4d": 82, "Si 3p": 6, "the rest": 12}, "states_at_the_fermi_level_per_eV_per_atom_of_its_element": {"Y 4d": 0.34, "Si 3p": 0.052}}, "ground_state": {"method": "r²SCAN", "program": "our DFT code", "energy_above_hull_meV_per_atom": 79, "magnetic_order": "none"}, "notes_on_the_results": {"notes": ["Within 1.5 eV of the Fermi level the density of states, per eV and atom and averaged over about 0.1 eV, is highest (1.53) at +0.60 eV. It stays above half of that from +0.23 to +1.23 eV. Within 1.5 eV of the Fermi level it is lowest (0.26) at +0.05 eV."]}, "run_times": {"this_property": ["Our DFT code, r²SCAN single point with density of states (6 atoms, 486 k-points, 2,890-point k-mesh for the density of states): 22 s on 16 vCPUs (AMD EPYC)."]}}